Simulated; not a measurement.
{"formula": "Zr4CAs2N", "space_group": "P-3m1", "property": "Bader charges", "method": {"name": "r²SCAN, with Bader's analysis of the density", "program": "our DFT code", "known_error": "In our tests on over 100 crystals, our DFT code's and VASP's mean charges of an element differed by 0.01 e in the median, and by about 0.3 e at most, in perchlorates, where our DFT code's match a calculation with all the electrons."}, "notes": ["A Bader charge is not an oxidation state: in a salt it's usually smaller, and in an alloy it also counts how the atoms share the space.", "Our own script averages the atoms' charges, and gives any maximum of the density on a bond between two like atoms of a non-metal or metalloid to those atoms.", "Electrons between the atoms, as in an electride, count as an atom's unless the density has a maximum there."], "structure": {"cell": {"a": 3.471, "c": 12.402}, "sites": [["Zr", "2d", "1/3", "2/3", 0.101], ["Zr", "2d", "1/3", "2/3", 0.4029], ["C", "1a", 0, 0, 0], ["As", "2d", "1/3", "2/3", 0.7463], ["N", "1b", 0, 0, 0.5]], "relaxed_in": "r²SCAN", "starting_structure": "a calculated one from the Open Quantum Materials Database"}, "values": {"mean_charges_e": {"Zr": 1.77, "C": -2.17, "As": -1.48, "N": -1.96}, "mean_basin_volumes_Å3": {"Zr": 13.1, "C": 15.7, "As": 23.9, "N": 13.7}}, "ground_state": {"method": "r²SCAN", "program": "our DFT code", "energy_above_hull_meV_per_atom": 92, "magnetic_order": "none"}, "run_times": {"this_property": ["Our DFT code, r²SCAN single point with Bader charges (8 atoms, 784 k-points): 22 s on 4 vCPUs (Intel Xeon)."]}}